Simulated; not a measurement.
{"formula": "UPtGa", "space_group": "P-62m", "property": "magnetic ground state among collinear orders", "method": {"name": "r²SCAN", "program": "dft", "known_error": "On compounds of Ce, Yb and the actinides in our tests, it told rightly whether a magnet has a net moment or is an antiferromagnet in 29 of 41, and gave moments to 30 of 43 that have no magnetic order."}, "notes": ["The moments are spins alone, and a site's is that within a sphere whose radius is about 0.4 of its atom's shortest bond.", "A label such as Pt1 counts that element's sites, in the structure's order.", "The values with spin–orbit coupling rest on a further run, with no atom moved and the spins started along c. All the others leave it out.", "A partly filled 5f shell has several states in r²SCAN, and a calculation can end in one that is up to 0.1 eV per atom above the lowest, with another gap and another ranking of the magnetic orders. In our tests, r²SCAN's volumes for metals with moments on uranium ran from 4% too small to 7% too large.", "The moments on uranium are the spins alone, without the orbital moment, which opposes the spin and is usually as large or larger. The real moments on uranium, and their order, may be quite different, and in many such metals they vanish.", "The fillings of the 5f orbitals in these states weren't compared, so some of the difference between them may not be a coupling of the spins.", "DFT can miss strong correlation in the 5f bands of uranium, so the real states at the Fermi level may be quite different.", "r²SCAN can give a metal moments that are too large, or that the real one lacks, and can choose the wrong order."], "caution": "Some of these results are doubtful; see the notes after them.", "values": {"magnetic_order": "antiferromagnetic", "kind_of_order_is_decided_in_this_method": true, "net_moment_μB_per_formula_unit": 0.0, "site_moments_μB": {"U": [2.24, -2.24, 2.19, -2.19], "Pt1": [0.04, -0.04]}, "with_spin_orbit": {"sizes_of_spin_moments_μB": {"U": 2.01}}, "without_it_on_the_same_k_points": {"sizes_of_spin_moments_μB": {"U": 2.23}}, "list_of_orders": [{"order": "the ground state's order (spins opposed in 2/3 of the U–U pairs at 3.65 Å, all at 4.09 Å, 2/3 at 5.28 Å and none at 7.01 Å)", "energy_meV_per_magnetic_atom": -23}, {"order": "spins opposed in 2/3 of the U–U pairs at 3.65 Å, all at 4.09 Å, none at 5.28 Å and 2/3 at 7.01 Å", "energy_meV_per_magnetic_atom": -9.5}, {"order": "spins opposed in 2/3 of the U–U pairs at 3.65 Å, all at 4.09 Å, 2/3 at 5.28 Å and 2/3 at 7.01 Å", "energy_meV_per_magnetic_atom": -0.7}, {"order": "parallel spins", "energy_meV_per_magnetic_atom": 0}]}, "measured": ["Measured: saturation moment per atom 0.4 μB (Fe2P type, polycrystal, 4.2 K, spontaneous moment)."], "structure": {"cell": {"a": 7.134, "c": 4.067}, "sites": [["U", "3f", 0.4185, 0, 0], ["Pt", "1a", 0, 0, 0], ["Pt", "2d", "1/3", "2/3", 0.5], ["Ga", "3g", 0.759, 0, 0.5]], "relaxed_in": "r²SCAN", "starting_structure": "a calculated one from the Materials Project"}, "ground_state": {"method": "r²SCAN", "program": "dft", "energy_above_hull_meV_per_atom": 0}, "notes_on_the_results": {"notes": ["By their coarse meshes of k-points, the list's energies can be several meV off.", "Learned potentials relaxed some other structures of this formula and put them higher, and DFT didn't calculate them, so one may still be lower.", "Spins are opposed in 2/3 of the U–U pairs at 3.71 Å and in all at 4.07 Å.", "This is the lowest state found from ten collinear starts. The list's distances and energies, per U, are from rougher runs with fewer k-points, on the structure to which parallel spins first relaxed. With the full k-points, this state lies 33 meV per U below parallel spins. The list leaves out further states, from +26 up.", "Parallel spins gain 9.1 meV per U by a distortion that changes the crystal's symmetry, to which an opposed order led, and the comparison allows for that. Much of that gain may come from another filling of the f orbitals, and not from the atoms' moves.", "In its magnetic order, a distortion shifts atoms by up to 0.02 Å, which is averaged out in the structure that is given."]}}